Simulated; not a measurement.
{"formula": "RbTlBeCl4", "space_group": "P2_1/m", "property": "orbital make-up of the electronic states", "method": {"name": "r²SCAN+rVV10, with Löwdin's projections of the states", "program": "our DFT code", "known_error": "In our tests on 61 crystals, our DFT code and VASP agreed within 0.05 eV on a centre and 1 point on a share nine times in ten, but another choice of orbitals often changes a share by 10 to 60% of itself, and typically moves a centre by 0.1 eV, or by 0.3 for an early metal's d and 0.7 for a metal's p."}, "notes": ["Our DFT code projects the states on free atoms' orbitals, made orthogonal by Löwdin's method, and our own script averages over energy, so counts and shares are approximate.", "A shell's centre is the mean energy of the middle 80% of its filled states, over all its element's atoms, and its marks are the means around their 10% and 90% points. Its count includes its share of the bonds, so a formally empty shell has one too.", "Energies are from the valence-band top, and states are counted down to −17 eV. A shell may have gaps between its marks, so its centre is a mean and needn't be a level. Weight in a distant band can pull a mark far out, and the centre too.", "The shares of the highest filled and the lowest empty state are means over any states that are degenerate with them. Those within 0.3 eV can differ, since a flatter band nearby can outweigh that state.", "The rest of the states lies in shells that aren't named, such as most elements' outer s, or in no orbital, as between the atoms. Most metals' empty p shells aren't projected on, so their neighbours' counts and shares take in part of that weight.", "These states are calculated without spin–orbit coupling, which would split Rb 4p and Tl 6p.", "The remaining notes are on the crystal's structure and ground state.", "Without spin–orbit coupling, the gap in r²SCAN+rVV10 of a halide of Tl or Pb is typically about 10% too narrow.", "With spin–orbit coupling a gap in r²SCAN+rVV10 is usually too narrow, so it needn't be nearer the real one than the gap without."], "values": {"filled_shells": {"Rb 4p": {"electrons_per_atom": 6.0, "centre_eV": -8.56, "lower_mark_eV": -8.7, "upper_mark_eV": -8.5}, "Tl 6s": {"electrons_per_atom": 1.9, "centre_eV": -2.54, "lower_mark_eV": -4.0, "upper_mark_eV": -0.2}, "Tl 6p": {"electrons_per_atom": 0.7, "centre_eV": null, "lower_mark_eV": null, "upper_mark_eV": -0.7}, "Cl 3p": {"electrons_per_atom": 5.5, "centre_eV": -1.45, "lower_mark_eV": -3.3, "upper_mark_eV": -0.5}}, "shares_within_0.3_eV_of_the_valence_band_top_percent": {"Cl 3p": 70, "Tl 6s": 27, "Tl 6p": 1, "the rest": 2}, "shares_within_0.3_eV_of_the_conduction_band_bottom_percent": {"Tl 6p": 76, "Cl 3p": 5, "the rest": 18}, "shares_of_the_highest_filled_state_percent": {"Cl 3p": 67, "Tl 6s": 31, "Tl 6p": 1, "the rest": 1}, "shares_of_the_lowest_empty_state_percent": {"Tl 6p": 70, "Cl 3p": 3, "Tl 6s": 1, "the rest": 26}}, "structure": {"cell": {"a": 6.545, "b": 6.73, "c": 8.993, "beta": 109.06}, "sites": [["Rb", "2e", 0.2051, 0.25, 0.0296], ["Tl", "2e", 0.3192, 0.25, 0.5887], ["Be", "2e", 0.8256, 0.25, 0.2323], ["Cl", "2e", 0.6059, 0.25, 0.3463], ["Cl", "2e", 0.6806, 0.25, -0.008], ["Cl", "4f", -0.0197, 0.5083, 0.7069]], "relaxed_in": "r²SCAN+rVV10", "starting_structure": "a calculated one from the Alexandria database"}, "ground_state": {"method": "r²SCAN+rVV10", "program": "our DFT code", "energy_above_hull_meV_per_atom": 11, "magnetic_order": "none"}, "notes_on_the_results": {"notes": ["Part of Tl 6p lies far down, among the s bands, which pull its lower mark down to −14.0 eV, and can pull its centre too, which comes out at −3.77 eV, so neither is given as a value.", "The highest energy at which Rb 4p holds most of the states is −8.42 eV, and the next band begins 4.15 eV above that."]}, "run_times": {"this_property": ["Our DFT code, r²SCAN+rVV10 single point with density of states (14 atoms, 48 k-points, 567-point k-mesh for the density of states): 44 s on 16 vCPUs (Intel Xeon)."]}}